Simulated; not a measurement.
{"formula": "Mg7Cu", "space_group": "P-6m2", "property": "plasma frequency and Fermi velocity", "method": {"name": "r²SCAN", "program": "The DFT code and BoltzTraP2 26.3.1", "known_error": "In our tests on 28 metals, its plasma frequencies missed the measured ones by 13% in the median and were mostly too high, most of all in the magnets Fe and FeSn, at 1.7 and 2.6 times the measured."}, "notes": ["BoltzTraP2 interpolated the bands from 1729 irreducible k-points. The sums over the Fermi surface are at 300 K, without spin–orbit coupling. The plasma frequency is Drude's, unscreened. All electrons are taken to have one mean free path λ, which isn't calculated. Correlations that make electrons heavier are left out."], "structure": {"cell": {"a": 6.173, "c": 4.958}, "sites": [["Mg", "1a", 0, 0, 0], ["Mg", "3j", 0.4942, 0.5058, 0], ["Mg", "3k", 0.8338, 0.1662, 0.5], ["Cu", "1d", "1/3", "2/3", 0.5]], "relaxed_in": "r²SCAN", "starting_structure": "a calculated one from the Alexandria database"}, "values": {"plasma_frequency_eV": 6.29, "rms_fermi_velocity_1e5_m_per_s": 9.95, "resistivity_times_mean_free_path_1e-16_ohm_m2": 12.9, "lowest_plasma_frequency_eV": 6.12, "highest_plasma_frequency_eV": 6.62, "resistivity_times_mean_free_path_along_best_axis_1e-16_ohm_m2": 11.9, "resistivity_times_mean_free_path_along_worst_axis_1e-16_ohm_m2": 13.5}, "ground_state": {"method": "r²SCAN", "program": "dft", "energy_above_hull_meV_per_atom": 73, "magnetic_order": "none"}, "notes_on_the_results": {"notes": ["The plasma frequency is 6.12 eV in the ab plane and 6.62 along c, with a root mean square of 6.29. On their own k-mesh, these sums have 0.31 states per eV and atom at the Fermi level.", "The resistivity times λ is 13.5 × 10⁻¹⁶ Ω m² in the ab plane and 11.9 along c, with a harmonic mean of 12.9."]}, "run_times": {"this_property": ["r²SCAN single point with band energies, 2 runs (8 atoms, 392 k-points): 17 s (bands at 60 k-points) and 18 s (bands at 112 k-points) on 4 vCPUs (Intel Xeon).", "r²SCAN single point with band energies, 7 runs (8 atoms, 392 k-points): from 10 s (bands at 270 k-points) to 29 s (bands at 1,729 k-points) on 16 vCPUs (AMD EPYC), summing to 1.9 min.", "BoltzTraP2, band interpolation and Boltzmann transport, 5 runs (8 atoms, 10 bands): from 13 s (112 irreducible k-points) to 41 s (1,729 irreducible k-points) on 4 vCPUs (AMD EPYC), summing to 1.8 min.", "Together these used 39 vCPU-minutes."]}}